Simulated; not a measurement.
{"formula": "Mg3(BO3)2", "space_group": "Pnnm", "property": "point defect", "of": {"defect": "Li on Mg's site", "site": ["Mg", "2a", 0, 0, 0]}, "method": {"name": "HSE06 supercell at one k-point, with the atoms held where r²SCAN left them after a search in PBEsol, and corrected for its size", "program": "VASP 6.6.1, with our DFT code for the band gap and the permittivities, and pydefect 0.10.1 for the correction", "known_error": "Only two deep acceptors' levels were checked, which were 0.06 and 0.13 eV deeper than measured; it binds localised holes less deeply than our study in r²SCAN, by up to 2 eV in the widest gaps."}, "notes": ["Charges from +1 to −1 were calculated, in a supercell of 88 atoms whose images lie 10.0 Å apart. There, at one mean-value k-point, away from Γ, VASP relaxed nine defect structures with PBEsol, and then, with r²SCAN, the best at each charge that the defect held. A relaxation stops, often at its first step in the second functional, once it is predicted to gain under 4 meV more in the first or 8 meV in the second, and that gain is counted. One that runs out of steps may have up to 50 meV left. The size correction (after Kumagai and Oba) uses a static permittivity of 7.0 to 7.4 by axis. Of two sites it is on the one that is lowest at a charge of −1, by 0.45 eV in PBEsol. Its other charges were started only there, and on another site its levels may differ.", "Only the nearest neighbours are listed, so longer bonds may be left out.", "The remaining notes are on the crystal's structure and ground state.", "The gap in r²SCAN is typically 20 to 30% too narrow, by our tests."], "caution": "Some of these results are doubtful; see the notes after them.", "values": {"host_band_gap_eV": 7.27, "stable_charges": [0, -1], "further_charges_may_be_stable": true, "transition_levels": [{"charges": "0/-1", "above_valence_band_eV": 1.0, "below_conduction_band_eV": 6.27}]}, "structure": {"cell": {"a": 4.499, "b": 5.39, "c": 8.411}, "sites": [["Mg", "2a", 0, 0, 0], ["Mg", "4f", 0, 0.5, 0.1867], ["B", "4g", 0.4539, 0.2555, 0], ["O", "4g", 0.2508, 0.6793, 0], ["O", "8h", 0.2019, 0.7044, 0.3609]], "relaxed_in": "r²SCAN", "starting_structure": "a measured one from the Crystallography Open Database"}, "ground_state": {"method": "r²SCAN", "program": "our DFT code", "energy_above_hull_meV_per_atom": 0, "magnetic_order": "none"}, "notes_on_the_results": {"notes": ["VASP then ran HSE06 on two of the defect's structures and on the perfect cell, with the atoms held. Those are the states that were stable in r²SCAN or might become so, and the hybrid hasn't tested any other charge. The valence-band top is the perfect cell's highest level, moved by r²SCAN's step from its k-point to the true top, and the gap of 7.3 eV is HSE06's by our DFT code.", "As the Fermi level rises through the gap, the defect's charge goes from 0 to −1. (0/−1) lies 1.00 eV above the valence-band top and 6.27 eV below the conduction-band bottom. No positive state was found to be stable in the gap (but no starting structure put a second hole into the first one's distortion).", "Counting from the valence-band top, the study from r²SCAN's energies, in the same gap, has (0/−1) at 2.00 eV. That study's energy at a charge of 0 isn't plain r²SCAN's, whose self-interaction tends to spread a carrier. The trapped hole's energy is taken from its orbital, as calculated in the same structure without that carrier.", "At a charge of −1, it has 6 O at 2.13 Å and 2 B at 2.45 Å, where Mg had 6 O at 2.06 to 2.09 Å and 2 B at 2.46 Å. At a charge of 0, with one unpaired electron and 63% of the atoms' spin on one O, it has 5 O at 1.95 to 2.16 Å and 1 B at 2.31 Å, where Mg had 6 O at 2.06 to 2.09 Å and 2 B at 2.46 Å (of which 1 B is now 2.70 Å away and 1 O is now 2.44 Å away).", "With self-interaction taken out, the study in r²SCAN traps a hole 2.00 eV from the valence-band top, at a charge of 0. Methods can differ by half an eV or more on such a carrier, even on one structure.", "HSE06 often makes so wide a gap too narrow, by a few tenths of an eV or, in the widest, by over 2 eV, so levels may lie further from one edge or both than is given, and one just inside the true gap may be missed."]}, "run_times": {"this_property": ["Our DFT code, r²SCAN single point (22 atoms, 48 k-points): 7 s on 4 vCPUs (AMD EPYC).", "Our DFT code, HSE06 single point with band energies (22 atoms, 32 k-points, bands at 1 k-point): 38 s on 16 vCPUs (AMD EPYC).", "Our DFT code, r²SCAN single point with band energies (22 atoms, 108 k-points, bands at 4 k-points): 11 s on 4 vCPUs (AMD EPYC).", "Our DFT code, r²SCAN DFPT Γ-point phonons, permittivity and Born charges with their ground state (22 atoms, 48 k-points, further k-points of its own for the field's response): 25 s on 16 vCPUs (AMD EPYC).", "pydefect, finite-size charge corrections, 17 runs: 2 to 3 s each on 4 vCPUs, summing to 43 s.", "Its runs, timed or not, include those on the perfect crystal, and the semilocal search for the defect's structures."]}}